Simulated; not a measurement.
{"formula": "SrMn2Ge2", "space_group": "I4/mmm", "property": "altermagnetism and spin splitting", "method": {"name": "r²SCAN", "program": "dft", "known_error": "Its classing of a given order agreed with a second analysis for all 137 antiferromagnets in our tests, so it is as sure as the calculated order and structure."}, "notes": ["These values belong to the calculated collinear order, which may well not be the real one, and another order would have others.", "In the calculated order, spins are opposed in all of the Mn–Mn pairs at 3.06 Å and in none at 4.32 Å. The real crystal's pattern can be another.", "The remaining notes are on the crystal's structure and ground state.", "r²SCAN can give a metal moments that are too large, or that the real one lacks, and can choose the wrong order.", "r²SCAN's large moments on Mn made several metals' volumes over 5% too large in our tests."], "values": {"is_altermagnet": false, "largest_spin_moment_within_a_sphere_μB": 3.8}, "structure": {"cell": {"a": 4.321, "c": 10.851}, "sites": [["Sr", "2a", 0, 0, 0], ["Mn", "4d", 0, 0.5, 0.25], ["Ge", "4e", 0, 0, 0.3784]], "relaxed_in": "r²SCAN", "starting_structure": "a calculated one from the Materials Project"}, "ground_state": {"method": "r²SCAN", "program": "dft", "energy_above_hull_meV_per_atom": 0, "magnetic_order": "antiferromagnetic"}, "notes_on_the_results": {"notes": ["It isn't an altermagnet, since an inversion takes one spin's atoms to the other's, which makes the two spins' bands the same at every k-point. None of the orders that were searched is one."]}}